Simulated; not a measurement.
{"formula": "Pb2CoTeO6", "space_group": "P-1", "property": "refractive index and optical absorption", "method": {"name": "r²SCAN+U by independent particles, moved to HSE06's gap, without excitons, local fields, phonons or spin–orbit coupling", "program": "dft", "known_error": "We have no test on magnets, and in our tests on 54 other crystals with direct gaps over 1.2 eV, it missed the refractive index measured below the gap by 3% on average."}, "notes": ["In a magnet one shift for all transitions is crude, and those within an ion's own shell, which colour many such crystals, are missing. If p, d or f levels of Pb and Te form a band edge, spin–orbit coupling mixes them, which can brighten a weak or forbidden transition, though not one that parity forbids, and can shrink the spread between polarisations.", "The onsets share the error of HSE06's gap. In our tests on 44 magnetic insulators of 3d metals, HSE06 missed the measured gap, mostly an edge of absorption, by 0.7 eV on average, and was usually too wide.", "The remaining notes are on the crystal's structure and ground state.", "In our tests on oxides, the gap in r²SCAN with a U missed measured ones by 0.5 eV on average, and was about as often too wide as too narrow.", "r²SCAN+U can choose the wrong magnetic order, or give one to a crystal that really has none.", "With a U, an order of the d orbitals can distort a crystal far more than it really does."], "values": {"refractive_index_at_long_wavelengths": 2.28, "electronic_permittivity": 5.2, "refractive_index_at_589_nm": 2.36, "refractive_index_at_589_nm_by_polarisation": {"at 27° from b": 2.35, "at 57° from c": 2.36, "at 45° from a": 2.36}, "birefringence_at_long_wavelengths": 0.011, "birefringence_at_589_nm": 0.014, "abbe_number": 23, "onset_of_direct_absorption_at_1_per_μm_eV": 4.03, "onset_above_band_gap_eV": 0.66, "onset_of_direct_absorption_at_10_per_μm_eV": 4.36, "direct_absorption_at_589_nm_per_μm": 0, "efficiency_of_an_ideal_solar_cell_0.5_μm_thick_by_direct_absorption_percent": 0.1}, "structure": {"cell": {"a": 5.638, "b": 5.659, "c": 5.66, "alpha": 60.42, "beta": 60.98, "gamma": 60.25}, "sites": [["Pb", "2i", 0.2463, 0.2514, 0.2583], ["Co", "1a", 0, 0, 0], ["Te", "1h", 0.5, 0.5, 0.5], ["O", "2i", 0.2222, 0.3011, 0.714], ["O", "2i", 0.2459, 0.7816, 0.6952], ["O", "2i", 0.3157, 0.7347, 0.2068]], "relaxed_in": "r²SCAN+U (U = 2.3 eV on Co)", "starting_structure": "a calculated one from the Materials Project"}, "ground_state": {"method": "r²SCAN+U", "program": "dft", "energy_above_hull_meV_per_atom": 27, "magnetic_order": "antiferromagnetic"}, "notes_on_the_results": {"notes": ["Every transition is moved up by 0.80 eV, which makes the least direct gap 3.53 eV, as in HSE06. The band gap in HSE06 is 3.37 eV, and without phonons nothing is absorbed between the two.", "The transition across r²SCAN+U's least direct gap is forbidden or nearly so: its Kane energy 2|p|²/m is under 0.01 eV. The first transition at that point whose mean Kane energy is 1 eV or more lies 1.50 eV higher.", "Direct absorption that is under 1 per μm, but can still matter in a thick piece, begins at the least direct gap of 3.53 eV.", "Some polarisation reaches 1 per μm at 3.95 eV, and at 4.14 eV all of them do, a spread of 0.19 eV. The first polarisation lies at 58° from c and the last at 19° from b, 76° apart.", "Up to 11 eV, the mean ε₂, smoothed by 0.1 eV, has a peak of 7.7 at 6.9 eV.", "The remaining notes are on the crystal's structure and ground state.", "The crystal's relaxation began in space group C2/m with 10 atoms in the primitive cell, and didn't keep that symmetry."]}, "run_times": {"this_property": ["HSE06 single point with band energies (20 atoms, 36 k-points, bands at 10 k-points, spin-polarised): 98 s on 16 vCPUs (AMD EPYC).", "r²SCAN+U single point with independent-particle optics (20 atoms, 196 k-points, 165 bands, k·p interpolation between the k-points, spin-polarised): 3.3 min on 16 vCPUs (AMD EPYC).", "r²SCAN+U single point with independent-particle optics (20 atoms, 196 k-points, 1 k-point for the optics, 41 empty bands, spin-polarised): 2.2 min on 16 vCPUs (AMD EPYC).", "Together these used 1.9 vCPU-hours."]}}